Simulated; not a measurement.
{"formula": "YScSe3", "space_group": "Cmcm", "property": "effective masses", "method": {"name": "r²SCAN without spin–orbit coupling or phonons, as the bare bands' conductivity masses, averaged over each edge's carriers at 300 K", "program": "The DFT code and BoltzTraP2 26.3.1"}, "notes": ["A carrier's mass is the harmonic mean over directions.", "The distance to the next band is the least at one k-point, among the states within 0.1 eV of the edge.", "Coordinates of k are in the reciprocal axes of the conventional cell."], "caution": "Some of these results are doubtful; see the notes after them.", "values": {"electron_mass_mₑ": 0.61, "electron_masses_by_direction_mₑ": {"along a": 0.4, "along c": 0.79, "along b": 0.9}, "electron_density_of_states_mass_mₑ": 0.67, "effective_density_of_conduction_states_at_300_K_per_cm3": 1.4e+19, "conduction_bottom_at": "zone-boundary point k = (0, 1, 0)", "distance_to_the_next_conduction_band_eV": 0.53, "hole_mass_mₑ": 0.53, "hole_masses_by_direction_mₑ": {"along c": 0.28, "along b": 0.95, "along a": 1.0}, "hole_density_of_states_mass_mₑ": 0.6, "effective_density_of_valence_states_at_300_K_per_cm3": 1.2e+19, "valence_top_at": "Γ", "distance_to_the_next_valence_band_eV": 0.28}, "structure": {"cell": {"a": 3.874, "b": 12.67, "c": 9.648}, "sites": [["Y", "4c", 0, 0.2519, 0.25], ["Sc", "4a", 0, 0, 0], ["Se", "4c", 0, 0.9142, 0.25], ["Se", "8f", 0, 0.3576, 0.5627]], "relaxed_in": "r²SCAN", "starting_structure": "a calculated one, made by putting other elements into a structure from the Materials Project or the Crystallography Open Database and relaxing it with the learned potential PET-OMat"}, "ground_state": {"method": "r²SCAN", "program": "dft", "energy_above_hull_meV_per_atom": 23, "magnetic_order": "none"}, "notes_on_the_results": {"notes": ["The gap of these bands, 0.50 eV, is well under HSE06's with spin–orbit coupling, 0.85, so a light band's mass is probably too light.", "The remaining notes are on the crystal's structure and ground state.", "In r²SCAN, a gap as narrow as this crystal's is often half the real one, or less."], "on_the_method": {"known_error": "These bands' gap is far from HSE06's, which our tests don't cover, and a light band's mass can then be off by a factor of two or more."}}, "run_times": {"this_property": ["r²SCAN single point with band energies (10 atoms, 96 k-points, bands at 66 k-points): 16 s on 4 vCPUs (AMD EPYC).", "r²SCAN single point with band energies, 5 runs (10 atoms, 96 k-points): from 11 s (bands at 154 k-points) to 18 s (bands at 320 k-points) on 16 vCPUs (AMD EPYC), summing to 70 s.", "BoltzTraP2, band interpolation and Boltzmann transport (10 atoms, 5 bands, 511 irreducible k-points): 23 s on 4 vCPUs (AMD EPYC).", "Together these used 21 vCPU-minutes."]}}